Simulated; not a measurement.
{"formula": "Ca2AgTeO6", "space_group": "P1", "property": "magnetic ordering temperature, exchange couplings and magnons", "method": {"name": "r²SCAN fit to collinear orders' energies, with a classical Monte Carlo", "program": "The DFT code and UppASD 6.0.2", "known_error": "Our tests had too few crystals with such spins to give its error."}, "notes": ["The couplings are from the energies of collinear orders, with the relaxed crystal held. 20 runs were made, in cells of up to 40 atoms. The k-meshes have 36 to 90 points.", "The magnons are from linear spin-wave theory without anisotropy.", "The Curie–Weiss temperature is much rougher than an ordering temperature, and can have the wrong sign where couplings compete.", "A coupling's neighbours are the number of such pairs that an atom of its first site has, on average.", "With the same couplings, quantum spins S would have mean-field and Curie–Weiss temperatures (S + 1)/S times as large as these classical ones.", "The values leave out spin–orbit coupling.", "The remaining notes are on the crystal's structure and ground state.", "r²SCAN can choose the wrong magnetic order, or give one to a crystal that really has none."], "caution": "The crystal's structure or ground state is in some doubt; see the notes after the results.", "structure": {"cell": {"a": 5.469, "b": 5.573, "c": 5.79, "alpha": 117.88, "beta": 117.79, "gamma": 89.97}, "sites": [["Ag", "1a", 0, 0, 0], ["Ca", "1a", 0.2735, 0.8126, 0.5301], ["Ca", "1a", 0.7654, 0.3271, 0.5347], ["Te", "1a", 0.4916, 0.476, 0.9763], ["O", "1a", 0.1783, 0.2457, 0.5563], ["O", "1a", 0.241, 0.6949, 0.0698], ["O", "1a", 0.3713, 0.2124, 0.0624], ["O", "1a", 0.6222, 0.6932, 0.8528], ["O", "1a", 0.696, 0.2072, 0.8323], ["O", "1a", 0.8042, 0.6727, 0.39]], "relaxed_in": "r²SCAN", "starting_structure": "a calculated one from the Alexandria database"}, "values": {"neel_temperature_K": 17, "mean_field_temperature_K": 25, "curie_weiss_temperature_K": -5.0, "model_keeps_the_order": true, "magnon_bandwidth_meV": 16, "fastest_magnon_speed_km_per_s": 8.3, "slowest_magnon_speed_km_per_s": 2.0, "mean_spins_with_what_they_induce_μB": {"Ag": 1.0}, "chief_couplings": [{"pair": "Ag–Ag", "distance_Å": 5.47, "neighbours": 2, "spins": "parallel", "J_meV": 0.72}, {"pair": "Ag–Ag", "distance_Å": 5.57, "neighbours": 2, "spins": "opposed", "J_meV": -0.95}, {"pair": "Ag–Ag", "distance_Å": 5.82, "neighbours": 2, "spins": "opposed", "J_meV": 0.16}, {"pair": "Ag–Ag", "distance_Å": 5.87, "neighbours": 2, "spins": "parallel", "J_meV": 0.22}, {"pair": "Ag–Ag", "distance_Å": 5.9, "neighbours": 2, "spins": "parallel", "J_meV": 0.34}, {"pair": "Ag–Ag", "distance_Å": 7.81, "neighbours": 2, "spins": "opposed", "J_meV": -1.14}]}, "ground_state": {"method": "r²SCAN", "program": "dft", "energy_above_hull_meV_per_atom": 69, "magnetic_order": "antiferromagnetic"}, "notes_on_the_results": {"notes": ["They are fitted to E = −Σ J e·e over pairs of unit vectors, so a positive J favours parallel spins. There are 7 couplings, out to 7.8 Å, which take in those of longer bonds. Of the couplings, 1 is too small to tell from none, and taken as none. The fit has no separate term for one bond within that reach, at 7.81 Å, so its coupling is either missing or taken in by others. The fit misses the energies by 0.01 meV per spin, where those energies span 5.3 meV per spin. Divalent silver is like divalent copper, for which KCuF₃ came out over four times too warm, and it has hardly been tested here.", "All of one atom's couplings add up to: Ag +6.40 meV. In such a sum each counts as positive where it favours this order. In the model, parallel spins lie 3.8 meV per spin above this order, with the structure held.", "In the model this order is stable against every small turn, so no spiral, canting or other order lies lower.", "The remaining notes are on the crystal's structure and ground state.", "Without a U, the gap in r²SCAN of a compound with moments on an open d shell can be several times too narrow."]}, "run_times": {"this_property": ["r²SCAN single point, 20 runs (spin-polarised): from 10 s (20 atoms, 72 k-points) to 44 s (40 atoms, 45 k-points) on 16 vCPUs (AMD EPYC), summing to 9.0 min.", "UppASD, classical Heisenberg Monte Carlo temperature scan with the model's ground state and spin waves (2 spins and 12 couplings per cell, supercells of some thousands of spins): 18 s on 16 vCPUs (AMD EPYC).", "Together these used 2.5 vCPU-hours."]}}